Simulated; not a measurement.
{"formula": "HfPd3", "space_group": "P6_3/mmc", "property": "plasma frequency and Fermi velocity", "method": {"name": "r²SCAN", "program": "The DFT code and BoltzTraP2 26.3.1", "known_error": "In our tests on 28 metals, its plasma frequencies missed the measured ones by 13% in the median and were mostly too high, most of all in the magnets Fe and FeSn, at 1.7 and 2.6 times the measured."}, "notes": ["BoltzTraP2 interpolated the bands from 76 irreducible k-points. The sums over the Fermi surface are at 300 K, without spin–orbit coupling. The plasma frequency is Drude's, unscreened. All electrons are taken to have one mean free path λ, which isn't calculated. Correlations that make electrons heavier are left out."], "structure": {"cell": {"a": 5.62, "c": 9.228}, "sites": [["Hf", "2a", 0, 0, 0], ["Hf", "2c", "1/3", "2/3", 0.25], ["Pd", "6g", 0.5, 0, 0], ["Pd", "6h", 0.8309, 0.6618, 0.25]], "relaxed_in": "r²SCAN", "starting_structure": "a measured one from the Crystallography Open Database"}, "values": {"plasma_frequency_eV": 2.94, "rms_fermi_velocity_1e5_m_per_s": 5.85, "resistivity_times_mean_free_path_1e-16_ohm_m2": 36.7, "lowest_plasma_frequency_eV": 2.74, "highest_plasma_frequency_eV": 3.31, "resistivity_times_mean_free_path_along_best_axis_1e-16_ohm_m2": 26.7, "resistivity_times_mean_free_path_along_worst_axis_1e-16_ohm_m2": 45.2}, "ground_state": {"method": "r²SCAN", "program": "dft", "energy_above_hull_meV_per_atom": 0, "magnetic_order": "none"}, "notes_on_the_results": {"notes": ["The plasma frequency is 2.74 eV in the ab plane and 3.31 along c, with a root mean square of 2.94. On their own k-mesh, these sums have 0.15 states per eV and atom at the Fermi level.", "The resistivity times λ is 45.2 × 10⁻¹⁶ Ω m² in the ab plane and 26.7 along c, with a harmonic mean of 36.7."]}, "run_times": {"this_property": ["r²SCAN single point with band energies, 3 runs (16 atoms, 245 k-points): from 9 s (bands at 36 k-points) to 36 s (bands at 320 k-points) on 16 vCPUs (AMD EPYC), summing to 56 s.", "BoltzTraP2, band interpolation and Boltzmann transport, 2 runs (16 atoms): 4 s (5 bands, 36 irreducible k-points) and 4 s (6 bands, 76 irreducible k-points) on 4 vCPUs (AMD EPYC).", "Together these used 15 vCPU-minutes."]}}